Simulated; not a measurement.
{"formula": "MoTe4Br", "space_group": "P-1", "property": "dielectric response", "method": {"name": "r²SCAN perturbation theory for the field, and r²SCAN+rVV10 finite displacements for the vibrations, at 0 K", "program": "dft", "known_error": "In our tests against measurements, in r²SCAN, electronic permittivities over 5, in transition metals' compounds, were typically 16% too high (12 crystals), and static ones under 20 in those compounds were 13% off (10, mostly measured at room temperature)."}, "notes": ["In our tests on crystals that have gaps under 1.5 eV and no Pb or Bi, the electronic permittivity was up to 40% off.", "The indices and the reflectance, at normal incidence, hold well below the gap and above the vibrations, and the polarisability is by Clausius and Mossotti's relation. A single permittivity is a mean over directions, and the single index and the reflectance follow from the mean electronic permittivity. The principal indices are listed lowest first, and the birefringence is their spread.", "Tensors have x along a and y in the plane of a and b, and a Born tensor is that of the atom at its site's listed position, with a row for each direction of the field. An element's sites are numbered in the structure's order.", "The listed frequencies are harmonic, at Γ and transverse, with each degenerate set given once. Stability away from Γ wasn't calculated.", "The values leave out spin–orbit coupling.", "The remaining notes are on the crystal's structure and ground state.", "Without spin–orbit coupling, a narrow gap in r²SCAN+rVV10 of a compound of Sb, Te, Hg or Tl can be too wide as well as too narrow."], "caution": "Some of these results are doubtful; see the notes after them.", "values": {"static_permittivity": 18.7, "electronic_permittivity": 10.2, "ionic_permittivity": 8.44, "refractive_index": 3.2, "principal_refractive_indices": [2.819, 3.342, 3.41], "birefringence": 0.591, "reflectance_below_the_gap": 0.275, "electronic_polarisability_Å3_per_formula_unit": 33.0, "static_permittivity_tensor": [[13.3, 0, 0.4], [0, 13.4, 7.9], [0.4, 7.9, 29.4]], "electronic_permittivity_tensor": [[11.4, -0.01, 0.2], [-0.01, 8.35, 1.1], [0.2, 1.1, 11.0]], "born_charges_e": [{"site": "Mo", "mean": -0.98, "tensor": [[-1.2, 0.01, -0.03], [-0.02, -0.86, 0.26], [0.03, 0.64, -0.88]]}, {"site": "Te1", "mean": -0.07, "tensor": [[-0.09, 0.29, -0.15], [0.18, 0.7, 0.17], [-0.15, -0.06, -0.83]]}, {"site": "Te2", "mean": 1.88, "tensor": [[1.12, -0.02, 0.05], [-0.03, 0.11, 0.25], [0.13, -1.02, 4.4]]}, {"site": "Te3", "mean": 1.1, "tensor": [[0.67, -0.04, -0.02], [0.02, 2.18, 0.54], [-0.02, 1.35, 0.43]]}, {"site": "Te4", "mean": 0.63, "tensor": [[0.57, -0.18, 0.16], [-0.09, 0.03, -0.21], [0, -0.16, 1.3]]}, {"site": "Br", "mean": -2.55, "tensor": [[-1.07, -0.06, -0.02], [-0.06, -2.17, -1.02], [0.01, -0.74, -4.43]]}], "infrared_active_frequencies_cm-1": [50, 67, 72, 90, 101, 103, 107, 118, 135, 139, 162, 205, 239, 252, 277], "permittivity_that_each_adds": [0.58, 1.77, 4.73, 0.01, 0.42, 0.54, 0.03, 0.04, 0.02, 0.01, 0.18, 0.03, 0.04, 0.03, 0.01], "other_optical_frequencies_cm-1": [27, 55, 61, 79, 94, 95, 97, 101, 104, 113, 117, 128, 144, 178, 217, 245, 263, 280], "highest_polar_longitudinal_frequency_cm-1": 277}, "structure": {"cell": {"a": 6.848, "b": 7.882, "c": 7.962, "alpha": 112.76, "beta": 102.87, "gamma": 101.44}, "sites": [["Mo", "2i", 0.2177, 0.5001, 0.4985], ["Te", "2i", 0.0354, 0.3851, 0.7283], ["Te", "2i", 0.1214, 0.8311, 0.6748], ["Te", "2i", 0.3895, 0.3578, 0.1906], ["Te", "2i", 0.4611, 0.2625, 0.5646], ["Br", "2i", 0.2561, 0.901, 0.083]], "relaxed_in": "r²SCAN+rVV10", "starting_structure": "a calculated one from the Materials Project"}, "ground_state": {"method": "r²SCAN+rVV10", "program": "dft", "energy_above_hull_meV_per_atom": 0, "magnetic_order": "none"}, "notes_on_the_results": {"notes": ["Light that passes straight through the layers has indices of 3.327 and 3.397, which differ by 0.070. The least direct gap is only 1.00 eV in r²SCAN+rVV10, whose gaps are usually too narrow, so the electronic permittivity and the figures that grow with it may be too large. In our tests r²SCAN's ε∞ was 7% above measurement in GaAs, but 29% in Cu₂O, whose band edge has d states.", "For a field straight across the layers the static permittivity is 10.7. Of the 8.44 that the ions add to the mean permittivity, 4.73 comes from the vibration at 72 cm⁻¹ (kinetic energy 51% Te and 48% Br) and 1.77 from that at 67 cm⁻¹ (57% Te and 42% Br). The lowest vibration that adds 0.1 or more is at 50 cm⁻¹ (85% Br and 13% Te), and adds 0.58. The polar vibrations' mean frequency, weighted by what each adds and taken over inverse squares, is 72 cm⁻¹.", "The lowest optical vibration's kinetic energy is 96% Te, and the highest one's 84% Mo and 15% Te.", "The structure's symmetry forbids piezoelectricity."]}, "run_times": {"this_property": ["r²SCAN+rVV10 finite-difference Γ-point phonons with their ground state (12 atoms, 80 k-points): 9.2 min on 16 vCPUs (Intel Xeon).", "r²SCAN DFPT permittivity and Born charges with their ground state (12 atoms, 80 k-points, further k-points of its own for the field's response): 5.1 min on 16 vCPUs (Intel Xeon).", "Together these used 3.8 vCPU-hours."]}}